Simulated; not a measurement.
{"formula": "K3NaFeCl6", "space_group": "C2/c", "property": "a calculation that gave no result", "of": {"calculation": "the vibrations' shifts with pressure"}, "method": {"name": "the vibrations' shifts with pressure, for the crystal as relaxed in r²SCAN+U+rVV10 (U = 2.5 eV on Fe)", "program": "dft"}, "notes": ["The remaining notes are on the crystal's structure and ground state.", "The crystal's structure is within 0.1 Å of space group R-3c.", "In our tests on five chlorides and bromides, the gap in r²SCAN with a U was up to 1.5 eV too narrow.", "r²SCAN+U+rVV10 can choose the wrong magnetic order, or give one to a crystal that really has none.", "With a U, an order of the d orbitals can distort a crystal far more than it really does."], "caution": "The crystal's structure or ground state is in some doubt; see the notes after the results.", "structure": {"cell": {"a": 11.337, "b": 11.904, "c": 8.281, "beta": 93.09}, "sites": [["K", "4e", 0, 0.1283, 0.25], ["K", "8f", 0.1914, 0.4383, 0.3727], ["Na", "4e", 0, 0.7489, 0.25], ["Fe", "4c", 0.25, 0.25, 0], ["Cl", "8f", 0.0661, 0.3555, 0.0464], ["Cl", "8f", 0.1263, 0.083, 0.9188], ["Cl", "8f", 0.2314, 0.314, 0.7084]], "relaxed_in": "r²SCAN+U+rVV10 (U = 2.5 eV on Fe)", "starting_structure": "a measured one from the Crystallography Open Database"}, "ground_state": {"method": "r²SCAN+U+rVV10", "program": "dft", "energy_above_hull_meV_per_atom": 0, "magnetic_order": "antiferromagnetic", "kind_of_order_is_decided_in_this_method": false}, "notes_on_the_results": {"notes": ["It was stopped before it finished.", "The remaining notes are on the crystal's structure and ground state.", "The crystal's relaxation began in space group R-3c with 22 atoms in the primitive cell, and didn't keep that symmetry.", "The magnetic order is undecided, since the lowest states are too close to rank with confidence.", "The gap depends on the order: in r²SCAN+U+rVV10 and on the same k-points, another state, with a net moment of 4.0 μB per formula unit, has a gap that is 0.09 eV narrower."]}, "run_times": {"this_calculation": ["r²SCAN+U+rVV10 relaxation in a fixed cell, 9 runs (22 atoms, 96 k-points, spin-polarised): from 95 s (1 step) to 7.1 min (7 steps) on 16 vCPUs (AMD EPYC), summing to 26 min.", "r²SCAN+U+rVV10 finite-difference Γ-point phonons with their ground state, unfinished (22 atoms, 16 k-points, spin-polarised): 5.0 h on 16 vCPUs (Intel Xeon).", "Together these used 87 vCPU-hours."]}}